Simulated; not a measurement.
{"formula": "Rb2NaNpO4", "space_group": "P2/m", "property": "magnetic ground state among collinear orders", "method": {"name": "r²SCAN", "program": "dft", "known_error": "On compounds of Ce, Yb and the actinides in our tests, it told rightly whether a magnet has a net moment or is an antiferromagnet in 29 of 41, and gave moments to 30 of 43 that have no magnetic order."}, "notes": ["The moments are spins alone, and a site's is that within a sphere whose radius is about 0.4 of its atom's shortest bond.", "A label such as O1 counts that element's sites, in the structure's order.", "The values with spin–orbit coupling rest on a further run, with no atom moved and the spins started along c. All the others leave it out. A small change in an actinide's spin doesn't show that the coupling matters little.", "A partly filled 5f shell has several states in r²SCAN, and a calculation can end in one that is up to 0.1 eV per atom above the lowest, with another gap and another ranking of the magnetic orders.", "The moments on neptunium are the spins alone, without the orbital moment, which opposes the spin and is usually as large or larger. The real moments on neptunium, and their order, may be quite different, or they may vanish.", "r²SCAN puts the filled 5f levels of neptunium too high and the empty ones too low, so the real gap may be much wider than r²SCAN's, as it was by 1.5 to 2 eV in our tests of three dioxides.", "With spin–orbit coupling a gap in r²SCAN is usually too narrow, so it needn't be nearer the real one than the gap without."], "caution": "Some of these results are doubtful; see the notes after them.", "structure": {"cell": {"a": 5.994, "b": 3.565, "c": 6.73, "beta": 107.53}, "sites": [["Rb", "1a", 0, 0, 0], ["Rb", "1e", 0.5, 0.5, 0], ["Na", "1f", 0, 0.5, 0.5], ["Np", "1g", 0.5, 0, 0.5], ["O", "2m", 0.2862, 0, 0.675], ["O", "2n", 0.2937, 0.5, 0.3175]], "relaxed_in": "r²SCAN", "starting_structure": "a calculated one from the Alexandria database"}, "values": {"magnetic_order": "ferromagnetic", "kind_of_order_is_decided_in_this_method": false, "net_moment_μB_per_formula_unit": 2.0, "magnetisation_T": 0.17, "site_moments_μB": {"Np": 1.73, "O1": -0.09}, "with_spin_orbit": {"sizes_of_spin_moments_μB": {"Np": 1.62}, "net_spin_moment_μB_per_formula_unit": 1.9}, "without_it_on_the_same_k_points": {"sizes_of_spin_moments_μB": {"Np": 1.73}, "net_spin_moment_μB_per_formula_unit": 2.0}, "list_of_orders": [{"order": "parallel spins", "energy_meV_per_magnetic_atom": 0}, {"order": "spins opposed in none of the Np–Np pairs at 3.56 Å, none at 5.99 Å and all at 6.73 Å", "energy_meV_per_magnetic_atom": 0.0}, {"order": "spins opposed in none of the Np–Np pairs at 3.56 Å, all at 5.99 Å and none at 6.73 Å", "energy_meV_per_magnetic_atom": 0.3}, {"order": "spins opposed in none of the Np–Np pairs at 3.56 Å, all at 5.99 Å and all at 6.73 Å", "energy_meV_per_magnetic_atom": 0.3}, {"order": "spins opposed in all of the Np–Np pairs at 3.56 Å, none at 5.99 Å and none at 6.73 Å", "energy_meV_per_magnetic_atom": 16.7}]}, "ground_state": {"method": "r²SCAN", "program": "dft", "energy_above_hull_meV_per_atom": 0}, "notes_on_the_results": {"notes": ["By their coarse meshes of k-points, the list's energies can be several meV off.", "The magnetic order is undecided, since the lowest states are too close to rank with confidence. One of them has opposed spins and no net moment, and the values are for another.", "This is the lowest state found from ten collinear starts. The list's distances and energies, per Np, are from rougher runs with fewer k-points, on the structure relaxed from parallel spins. With the full k-points, and relaxed only where that promised a gain, the best other state lies within 0.1 meV per Np of it. The list leaves out further states, from +9.0 up."]}}